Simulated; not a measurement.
{"material": "amorphous Zn₃₂Al₂₅In₂₅Zr₁₈ oxide", "nominal_atomic_percent": {"Al": 10.29, "In": 10.29, "O": 58.85, "Zn": 13.17, "Zr": 7.41}, "how_its_cells_were_made": "The learned potential PET-MAD-S 1.6 cooled 6 melts of about 99 atoms (starting temperature 3100 to 3700 K) at 69 to 81 K/ps, with its pressure corrected to DFT's, to 45% of their starting temperature, and then to 300 K in a few ps. VASP, in r²SCAN+rVV10 without spin, then relaxed each glass's atoms and volume at 0 K. Springs kept the hot anions from pairing. So fast a quench leaves more disorder than a real glass has, and the composition may really crystallise or unmix.", "cell": "Number 4 of 6. One cell's values scatter about the glass's.", "atoms_in_the_cell": {"Al": 10, "In": 10, "O": 57, "Zn": 13, "Zr": 7}, "structure": {"method": "A learned potential's quench, last relaxed in r²SCAN+rVV10 by our DFT code.", "cubic_cell_side_angstrom": 10.598, "positions_angstrom": {"Al": [[4.79, 5.23, 1.67], [8.17, 0.73, 8.01], [1.84, 10.56, 4.03], [5.47, 6.43, 4.48], [3.27, 2.15, 8.75], [6.96, 3.01, 2.74], [0.46, 4.8, 5.5], [1.73, 5.73, 1.77], [6.45, 2.68, 8.83], [2.64, 2.34, 5.58]], "In": [[5.47, 3.17, 6.02], [0.1, 0.76, 9.75], [2.36, 10.06, 7.38], [10.04, 10.16, 5.69], [7.76, 10.46, 3.57], [9.46, 5.22, 2.61], [10.07, 8.75, 1.29], [8.72, 2.83, 5.65], [4.84, 0.7, 3.4], [7.19, 7.72, 2.19]], "O": [[10.01, 3.86, 4.16], [7.76, 6.32, 9.17], [6.99, 3.32, 4.5], [5.49, 4.06, 8.07], [3.43, 2.62, 7.09], [9.3, 10.07, 8.84], [2.34, 8.32, 8.77], [0.92, 9.76, 0.33], [1.57, 1.2, 2.8], [2.42, 6.29, 0.23], [7.92, 5.18, 6.74], [7.08, 2.21, 7.17], [0.78, 8.95, 6.76], [2.05, 0.89, 8.88], [3.22, 4.47, 2.02], [8.26, 8.36, 0.29], [0.62, 4.23, 1.63], [4.09, 2.33, 4.53], [2.87, 3.42, 9.93], [2.34, 6.49, 3.36], [10.18, 4.01, 6.82], [0.18, 5.64, 9.17], [4.05, 0.89, 1.35], [5.05, 6.56, 2.77], [8.82, 8.84, 2.89], [9.45, 7.44, 7.67], [6.16, 0.18, 4.97], [5.08, 5.85, 0.07], [9.42, 1.17, 6.83], [1.61, 6.04, 6.51], [4.37, 10.01, 7.25], [0.59, 9.38, 4.02], [10.15, 2.89, 9.5], [6.67, 1.31, 2.49], [7.69, 5.82, 1.79], [4.91, 1.75, 9.26], [6.98, 10.02, 7.8], [0.16, 6.82, 1.99], [1.81, 0.77, 5.61], [1.82, 3.77, 5.0], [7.6, 3.83, 9.66], [3.36, 9.83, 3.71], [4.64, 5.08, 5.26], [5.67, 3.72, 1.75], [8.55, 3.28, 2.02], [5.99, 9.32, 2.59], [9.89, 1.21, 1.09], [8.23, 9.09, 5.51], [5.59, 8.84, 9.87], [4.21, 6.45, 8.21], [7.14, 6.78, 4.33], [9.4, 1.17, 4.11], [3.54, 8.73, 1.1], [6.77, 7.6, 7.12], [7.48, 1.34, 9.54], [10.14, 6.3, 4.87], [4.62, 7.74, 5.31]], "Zn": [[4.04, 4.79, 9.2], [0.75, 7.51, 3.92], [5.25, 9.87, 0.9], [3.53, 6.42, 6.41], [3.9, 2.77, 1.09], [8.53, 2.41, 0.21], [5.41, 10.54, 8.91], [2.42, 10.42, 1.26], [7.04, 5.38, 0.08], [3.66, 8.05, 2.99], [0.96, 4.08, 10.2], [6.25, 5.86, 7.86], [3.19, 4.6, 3.97]], "Zr": [[7.93, 8.41, 8.92], [5.88, 9.23, 6.18], [8.43, 7.0, 5.85], [3.74, 7.56, 10.03], [10.45, 2.27, 2.67], [0.85, 7.2, 7.95], [9.12, 4.71, 8.44]]}}, "density": {"method": "The volume that VASP's r²SCAN+rVV10 gave after the learned potential's quench.", "known_error": "It was 4% from the measured density (root mean square) in 45 oxide glasses and dense films.", "g_per_cm3": 5.33}, "thermal_conductivity": {"method": "Calculated by the harmonic theory of Allen and Feldman, in r²SCAN+rVV10 without spin, by our plane-wave PAW DFT code. That relaxed the cell's atoms again at its volume, to 0.003 eV/Å, and found its force constants by perturbation theory, at 500 eV and Γ. They were interpolated to 4×4×4 wavevectors, with the long-ranged forces of the Born charges. A mode's diffusivity sums its couplings to the others by the heat flux, and we gave that sum's delta function a Gaussian's standard deviation of 1.2 meV, which is four spacings of the lower half of the modes. The modes have Bose–Einstein statistics, and the structure is frozen at every temperature. Anharmonicity, the long free paths of sound waves, any electrons' heat and a film's interfaces are left out.", "known_error": "It usually reads low, and it failed its check on films. For about 55 bulk oxide glasses at room temperature, it gave a median 0.8 of the measured value, and 0.65 to 1.1 for eight in ten. About a quarter of those were measured as diffusivities, which we multiplied by our own heat capacities. For 19 oxide and nitride films the median was 0.8 too, but that range was 0.5 to 1.6, and it predicted the changes between one laboratory's films no better than assuming none. In–Zn and In–Ga–Zn oxides read 0.45 to 0.75, and no oxide of Hf or Zr could be checked. Other temperatures are nearly unchecked, and the cold values can be much lower still, as Si₃N₄'s was at 100 K.", "at_300_k_w_per_m_k": 0.82, "along_x_y_and_z_at_300_k_w_per_m_k": [0.841, 0.833, 0.785], "by_temperature_w_per_m_k": {"100 K": 0.42, "150 K": 0.574, "200 K": 0.685, "250 K": 0.764, "300 K": 0.82, "400 K": 0.888, "500 K": 0.926, "600 K": 0.949}}, "dielectric_response": {"method": "Perturbation theory in r²SCAN+rVV10 by our DFT code, on a shifted 2×2×2 mesh, with the ions' part from the harmonic modes at Γ. One soft mode can dominate that part in a cell.", "known_error": "These weren't themselves checked against measurements. In 356 oxide cells both constants were a median 2% above those of a method in VASP, whose static constant erred by about 25% against measured oxides. That one was 1.6 to 1.8 times too high for five of nine films with much La or Zr, and only 0.4 to 0.6 of the four highest measured constants, those of Nb₂O₅, SrTa₂O₆, LaLuO₃ and a bismuth borate.", "electronic_dielectric_constant": 3.92, "static_dielectric_constant": 15.2, "mean_born_charges_e": {"Al": 2.79, "In": 3.28, "O": -2.15, "Zn": 2.14, "Zr": 4.86}}, "run_times": ["r²SCAN+rVV10 relaxation, perturbation theory with a field and Allen–Feldman sums in our DFT code (97 atoms): 432 s on 16 vCPUs (AMD EPYC)."]}